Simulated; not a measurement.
{"property": "XPS core-level shifts at a defect", "host": "bixbyite In₂O₃", "formula": "In2O3", "space_group": "Ia-3", "defect": "Ga on a site of In next to N on a site of O", "symbol": "Ga_In–N_O(+1)", "charge": 1, "series": ["Core-level shifts of N in bixbyite In₂O₃", "Core-level shifts of Ga in bixbyite In₂O₃", "Core-level shifts of the host's atoms around a guest on a site of In next to N on a site of O in bixbyite In₂O₃"], "method": "Every value is calculated by DFT, and not measured, in the plane-wave PAW program VASP 6.6.1. The cell has 160 sites, on a lattice from r²SCAN in our DFT code, with one mean-value k-point, a cutoff of 410 eV, a finer grid for the density than usual and the PAW files Ga_d_GW, In_d, N and O. The start is the lowest state of this charge in an earlier search of many sites, shapes and spins, in r²SCAN and HSE06. Its relaxation is in the meta-GGA r²SCAN, as a closed shell. That state's bonds, charges and core levels are used to choose at most three atoms, within 5.5 Å of the defect. On that structure, r²SCAN, the screened hybrid HSE06 and the GGA PBEsol give each one's binding energy as the difference of two total energies (ΔSCF), without and with a whole core hole. Its electron leaves the cell, the valence electrons relax, and the atoms and the other core electrons are held. The hole has no spin, and there is no spin–orbit coupling. Such an energy holds a constant of the PAW file, so only its shift is given, from a reference in the same supercell. Our own code aligns each cell with the perfect one by its far atoms' core levels, and takes out the potential of a charged defect's images, as Kumagai and Oba's point charges (Phys. Rev. B 89, 195205) in the crystal's calculated static permittivity. Bader charges are from critic2, with the smooth valence density summed in the whole density's basins, so they can differ from all-electron ones. The warm-ups start from neutral atoms' density, which in a charged cell draws a harmless warning from VASP's mixer (BRMIX).", "definitions": "A positive shift is to a higher binding energy. It's that between two peaks of one sample, with one Fermi level, in the limit of few defects. A defect that moves the Fermi level also moves all the peaks together, which isn't counted. A charged defect's own potential is counted, with no screening by free carriers or by a nearby defect of the other sign. The initial-state part is from the Kohn–Sham core level in the ground state, and the screening part is the rest, which is negative where the electrons screen the hole better than at the reference. The final state is the one that an SCF with a closed shell reached, and there are no satellites, widths or intensities. Few atoms lie beside a dilute defect, so a shift doesn't show that its peak could be seen. A small v is a vacancy.", "lab_check": "This method missed its lab check, whose mark was a mean miss of 25%. On 36 shifts of a host's atom with one or two known bonds changed, r²SCAN's mean miss was 0.63 eV, or 56% of the measured shifts' mean size (59% in HSE06 and 52% in PBEsol). Of the 34 that were measured at 0.3 eV or more, it gave 33 the right sign and 1 almost no shift, but it gave the smaller shift of Si–H in silicon the wrong sign. All are lines of O, C, Si, Ge or As, so no metal's line was checked, and none was measured at a lone defect in a bulk crystal. They are of the same bond at a surface, at an interface or in a film, where its strain, screening and charge differ. Our shift was too large in 13 of the 14 where our defect was charged (mostly O–H), and too small in 15 of the 22 where it was neutral. On 6 shifts between two forms of a guest, mostly in heavily doped or implanted samples, r²SCAN's mean miss was 2.55 eV (89%), with every sign right. Most of that miss is from two shifts in SiO₂ between forms of opposite charge, which it made about 2.5 times too large.", "known_error": "In our tests in r²SCAN, a cell about twice as large moved 35 shifts at 16 charged defects by a mean 0.02 eV (1.5% of their mean size) and at most 0.08, and 12 shifts at 6 neutral ones by a mean 0.04 eV (6%) and at most 0.15, at a deep defect in silicon. A cutoff of 600 eV with harder PAW files for the light elements moved 20 shifts by a mean 0.01 eV (0.7%). Like atoms' core levels in the perfect cells differ by up to 0.04 eV, and mostly by under 0.01, so a shift of under 0.1 eV means little. Searching 61 defects again, with three times the random moves, found a lower state at 7 of their 183 stable charges (4%).", "lines": [{"line": "N 1s", "atom": "N1", "which": "the defect's own N", "neighbours_in_r²SCAN": "1 O at 1.56 Å, 1 Ga at 1.92 Å and 2 In at 2.36 to 2.38 Å", "Bader_charge_in_r²SCAN_e": -0.91, "against": "the line of N_O(-1) in the same crystal", "shift_eV": {"r²SCAN": 3.04, "HSE06": 3.07, "PBEsol": 2.82}, "agreement_between_methods": "The three methods agree on the sign. They span 0.25 eV, or 8% of their mean size.", "parts_in_r²SCAN_eV": {"initial_state": 2.74, "screening": 0.3}, "alignment_and_images_included_in_r²SCAN_eV": 0.51, "reference_sites_in_r²SCAN": [{"neighbours": "4 In at 2.09 to 2.16 Å", "Bader_charge_e": -1.51}]}, {"line": "Ga 2p", "atom": "Ga2", "which": "the defect's own Ga", "neighbours_in_r²SCAN": "1 N at 1.92 Å and 5 O at 1.96 to 2.36 Å", "Bader_charge_in_r²SCAN_e": 1.87, "against": "the line of Ga_In(0) in the same crystal", "shift_eV": {"r²SCAN": 0.31, "HSE06": 0.3, "PBEsol": 0.31}, "agreement_between_methods": "The three methods agree on the sign. They span 0.01 eV, or 3% of their mean size.", "parts_in_r²SCAN_eV": {"initial_state": 0.43, "screening": -0.12}, "alignment_and_images_included_in_r²SCAN_eV": 0.29, "reference_sites_in_r²SCAN": [{"neighbours": "6 O at 2.05 Å", "Bader_charge_e": 1.96}]}, {"line": "O 1s", "atom": "O3", "which": "the O whose bonds the defect changes most, or one of several such, which is on or near a site of its own, 1.6 Å from the nearest part of the defect", "neighbours_in_r²SCAN": "1 N at 1.56 Å and 2 In at 2.23 to 2.26 Å", "Bader_charge_in_r²SCAN_e": -0.93, "against": "the line of O in the perfect crystal", "shift_eV": {"r²SCAN": 1.4, "HSE06": 1.39, "PBEsol": 1.39}, "agreement_between_methods": "The three methods agree on the sign. They span 0.01 eV, or 1% of their mean size.", "parts_in_r²SCAN_eV": {"initial_state": 1.41, "screening": -0.01}, "alignment_and_images_included_in_r²SCAN_eV": 0.22, "reference_sites_in_r²SCAN": [{"neighbours": "4 In at 2.13 to 2.23 Å", "Bader_charge_e": -1.29}]}], "structure_in_r²SCAN": {"shape": "One N lies 0.88 Å from a 4-fold site of O, with 1 O at 1.56 Å, 1 Ga at 1.92 Å and 2 In at 2.36 to 2.38 Å. One Ga lies on a 6-fold site of In, with 1 N at 1.92 Å and 5 O at 1.96 to 2.36 Å. Those two atoms are 1.92 Å apart. The site of In that holds Ga is of kind 2 of 2, which has 6 O at 2.13 to 2.23 Å in the perfect crystal.", "largest_force_eV_per_Å": 0.03, "triplet_above_the_closed_shell_at_this_structure_and_k_point_eV": 1.77, "nearest_and_most_shifted_atoms": {"columns": "atom, x, y and z (Å from the defect's middle), Bader charge (e), and initial-state shift (eV; Ga 2p, In 3d, N 1s and O 1s) from its own site in the perfect crystal, or for one of the defect's own atoms from its reference", "rows": ["N1 0.928 -0.168 0.178 -0.91 +2.74", "Ga2 -0.927 0.169 -0.177 +1.87 +0.43", "O3 1.193 0.857 -0.964 -0.93 +1.41", "O4 -1.834 -1.164 0.942 -1.29 +0.77", "O5 -1.723 1.543 -1.358 -1.28 +0.80", "O6 -1.442 -1.068 -1.738 -1.29 +0.33", "O7 -1.467 1.510 1.286 -1.29 +0.29", "In8 2.139 0.342 2.134 +1.88 +0.34", "In9 2.165 -2.190 -0.009 +1.89 +0.24", "O10 3.577 -1.058 1.274 -1.28 +0.26", "O11 3.290 -1.212 -1.510 -1.28 +0.16", "O12 3.293 1.730 0.929 -1.28 +0.18", "In13 -0.426 -2.014 2.363 +1.89 +0.66", "In14 -2.904 0.245 2.310 +1.94 +0.36", "In15 -2.882 -2.315 -0.602 +1.94 +0.35", "In16 -2.867 2.750 0.094 +1.93 +0.36", "O17 0.761 -3.337 1.259 -1.28 +0.61", "In18 -0.368 2.421 -2.804 +1.90 +0.66", "O19 0.809 3.839 -1.799 -1.28 +0.59", "O20 1.233 1.651 -4.024 -1.28 +0.53"]}, "references": {"Ga_In(0)": "One Ga lies on a 6-fold site of In, with 6 O at 2.05 Å. The site of In that holds Ga is of kind 1 of 2, which has 6 O at 2.18 Å in the perfect crystal.", "N_O(-1)": "One N lies on a 4-fold site of O, with 4 In at 2.09 to 2.16 Å."}, "primitive_cell_Å": ["5.0785 5.0785 5.0785", "5.0785 -5.0785 -5.0785", "-5.0785 5.0785 -5.0785"], "supercell_matrix": [[-1, 1, 0], [-1, -1, -2], [-1, -2, -1]], "nearest_image_Å": 14.4}, "run_times": ["r²SCAN relaxation in VASP, with core levels and a triplet's single point, 3 runs (160 atoms): 896 to 2,046 s each on 16 vCPUs (AMD EPYC, Intel Xeon).", "r²SCAN relaxation of the perfect cell in VASP, with core levels (160 atoms): 517 s on 16 vCPUs (AMD EPYC).", "r²SCAN single point in VASP, and its Bader charges in critic2, 4 runs (160 atoms): 512 to 1,120 s each on 16 vCPUs (AMD EPYC, Intel Xeon).", "r²SCAN single points without a core hole and with each, in VASP, from a semilocal warm-up, 4 runs (160 atoms): 1,145 to 3,450 s each on 16 vCPUs (AMD EPYC, Intel Xeon).", "HSE06 single point without a core hole, in VASP, from a semilocal warm-up, 4 runs (160 atoms): 2,086 to 3,038 s each on 16 vCPUs (AMD EPYC, Intel Xeon).", "HSE06 single point with a core hole, in VASP, from a semilocal warm-up, 6 runs (160 atoms): 1,771 to 2,971 s each on 16 vCPUs (AMD EPYC, Intel Xeon).", "PBEsol single points without a core hole and with each, in VASP, from a semilocal warm-up, 4 runs (160 atoms): 456 to 1,219 s each on 16 vCPUs (AMD EPYC, Intel Xeon).", "PBEsol single point without a core hole, in VASP, from a semilocal warm-up (160 atoms): 293 s on 16 vCPUs (Intel Xeon)."]}